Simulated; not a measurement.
{"material": "amorphous SiO₂/largely crystalline HfO₂ with an oxide layer of 50% La and 50% Zr, at 3.6×10¹⁴ cations/cm²", "family": "thinner and thicker dipole layers between amorphous silica and largely crystalline hafnia", "design": {"dopant": "La", "codopant": "Zr", "share": 50, "cations": 4}, "added_cations_1e14_per_cm2": {"La": 1.81, "Zr": 1.81}, "method": "Learned potentials made this structure. NEP89 quenched the two films, and PET-MAD relaxed them, and then, with every mass set to 25 u, melted the middle of the stack at 5000 K, held it at 3200 K for 4.5 ps, cooled it to 1400 K in 9 ps and then to 100 K, and relaxed it. r²SCAN at 500 eV (PAW, Γ point, dipole correction) then relaxed it for up to 12 steps, towards 0.12 eV/Å. Atoms tagged 0 stayed where the potentials put them, and those tagged 2 moved as one body. The undoped stacks' and crystalline oxides' values were calculated beforehand in the DFT code, with the same PAW files. A threshold shift is the vacuum step of a blank, which is the same stack with a layer of HfO₂, less this stack's. The blank's layer has as many cations as this one. What HSE06 adds to the blank is taken from a blank with eight. No cell was tested for whether bonds still join the silica to the hafnia.", "check_against_measurements": "At this dose the method failed its check. With La, Al and Y, mean shifts from the blank were 0.165 V off, where predicting no shift gives 0.166, though the three came out in the measured order. From the stack with no layer, which wasn't the check's zero, they were 0.05 V off. The measured values were interpolated or scaled from other doses, and the other elements and quantities are unchecked at this one. Measured with La alone, in other stacks: −55 mV for each 10¹⁴/cm² (Suarez-Segovia et al., IEEE Electron Device Letters), and −0.35 V from a cap of unknown dose (Sato et al., VLSI Symposium 2008). No measured shift was compared for Zr.", "limits": "There is no silicon channel, gate metal or fixed charge, and the layer was put at the interface by hand. The potentials have no explicit long-range electrostatics. PET-MAD's energies favour large dipoles more than r²SCAN's do, so it probably exaggerates differences between layers. The slab's free faces can set its gap. The melt's height is fixed by an assumed volume for each oxide, which the added thickness mostly repeats.", "note": "This is one small glass. Its step scatters from glass to glass by 0.6 to 1.2 V, depending on the layer, so only the mean of many is a prediction. A state's shares are as the DFT code divides it among the atoms, and another division would give other shares.", "zero_of_the_shifts": "The blank only adds HfO₂ to HfO₂, which should shift nothing, yet its vacuum step lies 0.21 ± 0.05 V from that of the stack with no layer, for an unknown cause. So the zero of these shifts is unsure by about that much, and those from the blank were mostly more negative than the measured ones.", "threshold_shift_of_all_cells_V": {"mean": -0.257, "standard_error": 0.071, "cells": 127, "mean_from_the_stack_with_no_layer": -0.046}, "r2SCAN": {"vacuum_step_hafnia_less_silica_eV": -2.392, "slab_gap_eV": 3.549, "highest_filled_state_shares": {"O": 0.95, "Si": 0.03, "Hf": 0.01, "Zr": 0.0, "La": 0.02}, "lowest_empty_state_shares": {"O": 0.39, "Si": 0.0, "Hf": 0.6, "Zr": 0.01, "La": 0.0}, "threshold_shift_V": 0.605, "largest_force_left_eV_per_angstrom": 0.09, "dopants": {"La": {"effective_coordination_number": 4.83, "oxygen_bond_angstrom": 2.43, "share_of_its_oxygens_on_Si": 0.36, "share_of_its_oxygens_on_Hf": 0.73}, "Zr": {"effective_coordination_number": 5.98, "oxygen_bond_angstrom": 2.102, "share_of_its_oxygens_on_Si": 0.18, "share_of_its_oxygens_on_Hf": 0.91}}, "Si_O_Si_bridges": 43, "oxygens_on_one_Si": 10, "O_O_bonds": 0}, "structure_from_the_learned_potentials": {"cell_angstrom": [10.5, 10.5, 28.0], "elements": "O O O O O Si Si O Si Si Si Si O O O O O O Si O O O Si O Si Si O Si Si O O O O O O Si O O O O Si O O O O Si Si Si O O O Si Si Si O O O O O O O Si O O O Si O O Si Si O O Hf O O O Hf Hf O O O O Hf O O Hf O O Hf O Hf O O O Hf O O O O O Hf Hf O O O O O O O Hf O O O O O O O Hf Hf Hf Hf O O O O O Hf O O Hf Hf O O Hf Hf O O Hf Hf O Hf Hf O O O O O O Zr O Zr La O La O", "tags": "00011101110100101100001110110011101000110001010010101100001001111000111112211211212111211122221112222112222221121112112221112222221211211211122111111111111", "positions_angstrom": [[0.65, 7.372, 8.675], [7.923, 1.244, 8.904], [8.606, 9.774, 5.891], [9.905, 3.474, 15.099], [2.716, 9.997, 11.158], [7.391, 7.103, 10.033], [7.054, 9.508, 6.334], [6.35, 8.31, 10.304], [8.478, 2.774, 9.217], [5.647, 5.27, 11.843], [3.577, 5.791, 7.266], [3.57, 10.309, 12.509], [9.646, 9.429, 8.198], [1.666, 3.479, 5.339], [8.919, 7.649, 10.199], [0.365, 2.667, 7.437], [0.072, 3.475, 12.247], [2.322, 5.754, 11.668], [6.63, 6.561, 7.069], [2.725, 1.775, 6.96], [2.504, 6.864, 6.667], [7.392, 6.573, 8.514], [7.656, 0.68, 13.034], [0.95, 1.323, 11.268], [7.757, 3.519, 12.078], [6.426, 0.661, 8.641], [5.625, 0.336, 10.005], [0.653, 2.857, 10.877], [10.016, 9.482, 6.63], [9.395, 3.806, 5.566], [10.005, 2.818, 9.742], [8.328, 4.669, 13.023], [4.932, 9.463, 12.232], [0.58, 0.2, 6.447], [7.402, 10.184, 11.802], [1.262, 1.297, 7.45], [8.175, 3.65, 7.879], [7.003, 2.709, 5.64], [7.711, 3.462, 10.457], [4.499, 4.95, 10.716], [0.353, 3.848, 6.29], [1.536, 0.612, 8.879], [5.041, 6.431, 7.358], [6.896, 5.902, 10.976], [3.737, 4.37, 6.52], [2.589, 5.399, 13.286], [5.783, 1.675, 5.949], [3.136, 2.977, 5.955], [8.282, 2.058, 12.544], [4.432, 2.27, 5.222], [8.483, 10.448, 14.204], [7.929, 3.869, 6.293], [2.909, 4.982, 10.32], [1.405, 0.054, 10.408], [6.676, 9.743, 7.906], [6.801, 7.912, 6.164], [5.627, 1.62, 7.584], [6.175, 0.134, 5.507], [5.637, 6.114, 13.203], [0.434, 5.36, 6.907], [0.163, 8.031, 6.214], [10.105, 8.408, 9.394], [0.354, 9.333, 10.472], [8.352, 1.541, 17.002], [2.897, 6.706, 14.161], [0.928, 6.899, 7.12], [2.892, 5.455, 8.697], [7.207, 5.324, 6.182], [6.043, 9.672, 11.085], [0.441, 3.328, 13.838], [1.988, 3.615, 10.305], [1.352, 4.646, 14.032], [9.906, 2.945, 16.978], [1.499, 0.259, 20.765], [10.244, 8.364, 22.775], [6.753, 6.745, 19.135], [6.648, 8.025, 17.488], [3.246, 1.676, 21.249], [6.804, 4.268, 18.928], [3.42, 1.958, 15.392], [6.748, 0.306, 22.72], [3.236, 1.326, 18.957], [10.244, 6.924, 21.252], [5.463, 6.355, 16.885], [6.1, 3.683, 12.38], [8.49, 5.449, 18.575], [4.995, 8.039, 20.962], [10.147, 6.774, 19.096], [1.358, 0.313, 18.56], [8.448, 6.852, 16.977], [4.996, 9.512, 22.35], [8.507, 5.51, 20.766], [3.246, 0.306, 22.721], [8.493, 8.036, 20.964], [4.719, 2.632, 13.905], [0.337, 9.362, 15.579], [0.992, 1.815, 14.098], [6.742, 8.365, 22.778], [4.995, 2.79, 20.958], [6.747, 5.555, 22.721], [4.996, 4.262, 22.349], [1.381, 5.702, 18.522], [4.726, 8.78, 17.931], [10.249, 5.555, 22.725], [3.246, 5.557, 22.723], [3.247, 8.366, 22.776], [8.507, 0.259, 20.766], [1.498, 5.509, 20.766], [10.248, 0.304, 22.723], [10.138, 8.183, 16.996], [3.263, 6.337, 19.078], [8.496, 2.788, 20.963], [10.324, 9.488, 18.52], [10.17, 1.491, 19.084], [8.186, 4.162, 16.922], [1.495, 8.037, 20.965], [6.023, 3.392, 15.447], [1.662, 0.329, 15.198], [3.244, 6.927, 21.25], [6.743, 6.926, 21.252], [1.496, 9.512, 22.351], [2.048, 4.228, 17.335], [2.911, 9.819, 13.957], [4.663, 3.594, 17.897], [5.001, 0.263, 20.765], [10.248, 3.115, 22.773], [8.496, 9.51, 22.351], [6.744, 3.116, 22.774], [1.499, 2.787, 20.961], [1.498, 4.261, 22.35], [8.49, 0.202, 18.646], [3.248, 3.115, 22.775], [1.319, 7.073, 17.051], [5.09, 5.448, 18.646], [6.745, 1.678, 21.25], [10.211, 4.315, 18.439], [5.641, 0.942, 16.922], [8.499, 4.261, 22.35], [5.13, 0.032, 18.668], [6.786, 1.494, 19.132], [3.086, 2.609, 17.197], [10.247, 1.674, 21.249], [4.997, 5.512, 20.764], [1.112, 1.672, 16.97], [6.091, 8.764, 15.616], [3.738, 4.238, 13.397], [8.265, 9.414, 16.963], [3.87, 1.377, 12.64], [7.044, 10.484, 15.591], [2.448, 10.052, 17.033], [6.61, 2.882, 17.389], [7.141, 5.385, 14.778], [6.282, 1.046, 13.911], [3.531, 7.921, 15.824], [6.869, 9.474, 18.99]]}, "structure_after_r2SCAN": {"cell_angstrom": [10.5, 10.5, 28.0], "elements": "O O O O O Si Si O Si Si Si Si O O O O O O Si O O O Si O Si Si O Si Si O O O O O O Si O O O O Si O O O O Si Si Si O O O Si Si Si O O O O O O O Si O O O Si O O Si Si O O Hf O O O Hf Hf O O O O Hf O O Hf O O Hf O Hf O O O Hf O O O O O Hf Hf O O O O O O O Hf O O O O O O O Hf Hf Hf Hf O O O O O Hf O O Hf Hf O O Hf Hf O O Hf Hf O Hf Hf O O O O O O Zr O Zr La O La O", "tags": "00011101110100101100001110110011101000110001010010101100001001111000111112211211212111211122221112222112222221121112112221112222221211211211122111111111111", "positions_angstrom": [[0.65, 7.372, 8.675], [7.923, 1.244, 8.904], [8.606, 9.774, 5.891], [9.878, 3.653, 14.998], [2.731, 10.042, 11.118], [7.401, 7.145, 10.01], [7.054, 9.508, 6.334], [6.351, 8.341, 10.304], [8.471, 2.777, 9.196], [5.62, 5.358, 11.775], [3.577, 5.791, 7.266], [3.593, 10.42, 12.434], [9.646, 9.429, 8.198], [1.666, 3.479, 5.339], [8.924, 7.676, 10.2], [0.365, 2.667, 7.437], [0.075, 3.628, 12.138], [2.257, 5.844, 11.552], [6.63, 6.561, 7.069], [2.725, 1.775, 6.96], [2.504, 6.864, 6.667], [7.392, 6.573, 8.514], [7.694, 0.827, 12.877], [0.921, 1.35, 11.262], [7.763, 3.65, 11.976], [6.426, 0.661, 8.641], [5.594, 0.361, 9.988], [0.652, 2.883, 10.834], [10.016, 9.482, 6.63], [9.395, 3.806, 5.566], [9.992, 2.816, 9.721], [8.349, 4.795, 12.913], [4.958, 9.556, 12.229], [0.58, 0.2, 6.447], [7.437, 10.265, 11.707], [1.262, 1.297, 7.45], [8.175, 3.65, 7.879], [7.003, 2.709, 5.64], [7.676, 3.544, 10.369], [4.474, 5.009, 10.68], [0.353, 3.848, 6.29], [1.536, 0.612, 8.879], [5.041, 6.431, 7.358], [6.894, 5.942, 10.935], [3.737, 4.37, 6.52], [2.55, 5.55, 13.164], [5.783, 1.675, 5.949], [3.136, 2.977, 5.955], [8.34, 2.194, 12.397], [4.432, 2.27, 5.222], [8.492, 10.64, 14.089], [7.929, 3.869, 6.293], [2.887, 5.0, 10.283], [1.392, 0.08, 10.403], [6.676, 9.743, 7.906], [6.801, 7.912, 6.164], [5.627, 1.62, 7.584], [6.175, 0.134, 5.507], [5.61, 6.242, 13.108], [0.434, 5.36, 6.907], [0.163, 8.031, 6.214], [10.12, 8.42, 9.392], [0.364, 9.341, 10.48], [8.283, 1.824, 16.806], [2.891, 6.867, 14.0], [0.928, 6.899, 7.12], [2.892, 5.455, 8.697], [7.207, 5.324, 6.182], [6.056, 9.717, 11.06], [0.403, 3.525, 13.732], [2.013, 3.606, 10.286], [1.313, 4.841, 13.952], [9.88, 3.224, 16.902], [1.4, 0.633, 20.526], [10.145, 8.738, 22.536], [6.662, 7.085, 18.911], [6.57, 8.354, 17.261], [3.148, 2.05, 21.009], [6.687, 4.604, 18.719], [3.38, 2.17, 15.238], [6.649, 0.68, 22.481], [3.152, 1.69, 18.743], [10.146, 7.298, 21.012], [5.405, 6.66, 16.646], [6.108, 3.794, 12.311], [8.384, 5.769, 18.36], [4.896, 8.413, 20.722], [10.053, 7.14, 18.844], [1.284, 0.608, 18.354], [8.368, 7.13, 16.737], [4.897, 9.886, 22.111], [8.408, 5.884, 20.526], [3.147, 0.68, 22.482], [8.394, 8.41, 20.724], [4.702, 2.793, 13.752], [0.294, 9.623, 15.441], [0.976, 2.02, 13.951], [6.643, 8.739, 22.539], [4.897, 3.164, 20.719], [6.648, 5.929, 22.481], [4.897, 4.636, 22.11], [1.275, 5.999, 18.297], [4.659, 9.057, 17.741], [10.15, 5.929, 22.486], [3.147, 5.931, 22.484], [3.148, 8.74, 22.537], [8.408, 0.633, 20.526], [1.399, 5.883, 20.527], [10.149, 0.678, 22.484], [10.055, 8.462, 16.842], [3.16, 6.646, 18.82], [8.398, 3.162, 20.724], [10.24, 9.82, 18.343], [10.082, 1.858, 18.836], [8.146, 4.427, 16.77], [1.396, 8.411, 20.726], [6.0, 3.615, 15.265], [1.624, 0.563, 15.054], [3.146, 7.301, 21.011], [6.645, 7.3, 21.012], [1.398, 9.886, 22.112], [1.821, 4.446, 17.149], [2.904, 9.991, 13.884], [4.552, 3.97, 17.618], [4.902, 0.637, 20.526], [10.149, 3.489, 22.533], [8.398, 9.884, 22.111], [6.646, 3.49, 22.535], [1.4, 3.161, 20.722], [1.4, 4.635, 22.111], [8.411, 0.511, 18.434], [3.15, 3.489, 22.536], [1.223, 7.318, 16.809], [4.998, 5.788, 18.406], [6.646, 2.052, 21.01], [10.096, 4.646, 18.346], [5.565, 1.24, 16.723], [8.401, 4.635, 22.111], [5.026, 0.336, 18.434], [6.684, 1.831, 18.915], [2.998, 2.918, 16.99], [10.149, 2.048, 21.01], [4.898, 5.886, 20.525], [1.052, 1.904, 16.756], [6.037, 9.113, 15.431], [3.687, 4.376, 13.253], [8.216, 9.692, 16.799], [3.879, 1.494, 12.517], [7.029, 10.812, 15.429], [2.407, 10.296, 16.922], [6.529, 3.188, 17.2], [7.182, 5.632, 14.629], [6.306, 1.261, 13.708], [3.456, 8.161, 15.645], [6.772, 9.814, 18.771]]}, "run_times": ["melt and quench of 2 cells with the learned potential PET-MAD, 64 runs (155 atoms): 3,767 to 5,596 s each on 4 vCPUs (AMD EPYC, Intel Xeon).", "r²SCAN relaxation, 128 runs (155 atoms): 109 to 782 s each on 16 vCPUs (AMD EPYC, Intel Xeon).", "HSE06 single point, 3 runs (155 atoms): 532 to 714 s each on 16 vCPUs (AMD EPYC, Intel Xeon)."]}